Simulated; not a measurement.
{"material": "amorphous Fe₆₃B₁₄Co₁₃Ta₁₀", "nominal_atomic_percent": {"B": 14.0, "Co": 13.0, "Fe": 63.0, "Ta": 10.0}, "how_its_cells_were_made": "The learned potential PET-OMat-S 1.0 cooled 4 melts of about 100 atoms (starting temperature 3900 to 4200 K) at 110 to 120 K/ps, with its pressure corrected to DFT's, to 45% of their starting temperature, and then to 300 K in a few ps. VASP, in r²SCAN at one k-point, with collinear spin from a ferromagnetic start, then relaxed each glass's atoms and volume at 0 K. So fast a quench leaves more disorder than a real glass has, and the composition may really crystallise or unmix.", "cell": "Number 4 of 4. One cell's values scatter about the glass's.", "atoms_in_the_cell": {"B": 15, "Co": 13, "Fe": 64, "Ta": 10}, "structure": {"method": "A learned potential's quench, relaxed in r²SCAN by VASP.", "cubic_cell_side_angstrom": 10.491, "positions_angstrom": {"B": [[7.91, 7.0, 9.91], [5.93, 1.37, 3.97], [4.43, 9.03, 2.93], [9.74, 4.82, 7.68], [0.18, 9.32, 3.24], [3.61, 4.62, 3.67], [7.28, 0.02, 0.81], [7.38, 7.92, 2.21], [2.73, 0.52, 4.59], [9.67, 3.37, 0.68], [2.22, 4.35, 0.18], [7.13, 9.06, 4.8], [8.92, 9.17, 8.03], [7.93, 3.15, 0.11], [3.82, 9.64, 1.39]], "Co": [[8.81, 1.45, 1.43], [4.88, 5.59, 2.43], [3.91, 2.63, 7.41], [1.09, 0.95, 3.25], [2.62, 0.78, 1.12], [8.82, 6.69, 1.29], [0.66, 4.01, 9.34], [6.94, 5.15, 9.52], [7.77, 4.53, 4.56], [0.69, 6.24, 8.24], [0.25, 8.25, 7.02], [1.64, 2.13, 8.02], [0.09, 0.14, 7.51]], "Fe": [[2.15, 8.97, 0.34], [9.07, 10.35, 9.85], [8.35, 4.05, 2.03], [9.5, 1.41, 5.47], [5.83, 9.11, 1.35], [6.27, 4.32, 1.14], [5.42, 3.38, 3.48], [3.97, 3.17, 1.44], [0.32, 5.01, 1.22], [2.51, 5.21, 2.02], [6.1, 7.07, 8.46], [6.96, 10.24, 3.04], [1.19, 0.37, 9.6], [1.93, 6.52, 10.19], [5.91, 7.77, 3.58], [6.91, 9.0, 7.0], [7.22, 0.53, 5.43], [4.22, 0.76, 2.87], [6.43, 1.9, 1.74], [8.78, 9.16, 1.47], [2.83, 0.41, 6.8], [3.49, 4.21, 5.7], [7.69, 4.97, 7.08], [5.06, 0.63, 0.26], [8.82, 8.06, 3.65], [1.41, 5.0, 4.3], [3.5, 0.35, 9.07], [2.85, 4.55, 8.48], [9.02, 9.27, 5.86], [6.32, 6.93, 0.72], [2.07, 6.43, 6.33], [4.84, 7.17, 6.2], [1.2, 2.62, 1.09], [0.34, 10.29, 1.32], [9.95, 6.19, 6.0], [9.21, 5.19, 9.78], [0.66, 7.76, 4.64], [5.2, 4.98, 7.51], [2.63, 8.68, 5.98], [2.07, 8.76, 8.4], [2.38, 9.38, 3.12], [4.24, 1.81, 5.22], [7.79, 3.07, 8.41], [9.25, 0.26, 3.49], [1.17, 4.29, 6.82], [4.5, 9.0, 7.68], [4.37, 8.39, 9.97], [7.18, 5.94, 2.9], [7.82, 2.31, 3.74], [7.02, 9.12, 9.49], [5.43, 5.33, 4.84], [2.67, 2.75, 3.43], [1.46, 2.19, 5.54], [3.49, 6.85, 8.18], [2.9, 2.53, 9.91], [0.84, 10.12, 5.22], [8.27, 0.66, 7.67], [7.24, 1.31, 9.81], [9.91, 2.63, 7.49], [9.84, 2.0, 9.69], [9.66, 5.74, 3.54], [9.67, 3.87, 5.55], [8.64, 7.01, 8.01], [3.7, 7.52, 1.59]], "Ta": [[5.42, 3.01, 9.5], [6.45, 2.96, 6.05], [7.4, 6.91, 5.57], [3.35, 7.01, 4.04], [10.36, 3.1, 3.24], [4.32, 5.55, 10.34], [0.81, 7.4, 2.08], [4.85, 9.75, 5.09], [5.63, 0.72, 7.71], [10.2, 8.12, 9.82]]}}, "density": {"method": "The volume that VASP's r²SCAN gave after the learned potential's quench.", "known_error": "Against 31 measured amorphous metals it was 3% high on average, and its root-mean-square error in a change was 9%.", "g_per_cm3": 9.08}}